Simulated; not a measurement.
{"formula": "CsNaAg2Cl4", "space_group": "I222", "property": "orbital make-up of the electronic states", "method": {"name": "r²SCAN+rVV10, with Löwdin's projections of the states", "program": "our DFT code", "known_error": "In our tests on 61 crystals, our DFT code and VASP agreed within 0.05 eV on a centre and 1 point on a share nine times in ten, but another choice of orbitals often changes a share by 10 to 60% of itself, and typically moves a centre by 0.1 eV, or by 0.3 for an early metal's d and 0.7 for a metal's p."}, "notes": ["Our DFT code projects the states on free atoms' orbitals, made orthogonal by Löwdin's method, and our own script averages over energy, so counts and shares are approximate.", "A shell's centre is the mean energy of the middle 80% of its filled states, over all its element's atoms, and its marks are the means around their 10% and 90% points. Its count includes its share of the bonds, so a formally empty shell has one too.", "Energies are from the valence-band top, and states are counted down to −12 eV, or −17 for Cs 5p and Cl 3p. A shell may have gaps between its marks, so its centre is a mean and needn't be a level. Weight in a distant band can pull a mark far out, and the centre too.", "The shares of the highest filled and the lowest empty state are means over any states that are degenerate with them. Those within 0.3 eV can differ, since a flatter band nearby can outweigh that state.", "The empty d shell of Cs isn't projected on, so the other atoms' shares take in part of that weight.", "These states are calculated without spin–orbit coupling, which would split Cs 5p.", "The remaining notes are on the crystal's structure and ground state.", "r²SCAN+rVV10 puts Cu's and Ag's filled d levels too high, so such a compound's gap is typically 1 to 2 eV too narrow, and can close."], "caution": "Some of these results are doubtful; see the notes after them.", "structure": {"cell": {"a": 7.087, "b": 7.644, "c": 8.439}, "sites": [["Cs", "2a", 0, 0, 0], ["Na", "2c", 0, 0, 0.5], ["Ag", "4j", 0, 0.5, 0.175], ["Cl", "8k", 0.2301, 0.1905, 0.3197]], "relaxed_in": "r²SCAN+rVV10", "starting_structure": "a calculated one from the Alexandria database"}, "values": {"filled_shells": {"Cs 5p": {"electrons_per_atom": 6.0, "centre_eV": -7.19, "lower_mark_eV": -7.3, "upper_mark_eV": -6.4}, "Ag 4d": {"electrons_per_atom": 9.8, "centre_eV": -2.76, "lower_mark_eV": -4.1, "upper_mark_eV": -1.4}, "Cl 3p": {"electrons_per_atom": 5.7, "centre_eV": -2.72, "lower_mark_eV": -4.4, "upper_mark_eV": -1.5}}, "shares_within_0.3_eV_of_the_valence_band_top_percent": {"Cl 3p": 47, "Ag 4d": 45, "the rest": 8}, "shares_within_0.3_eV_of_the_conduction_band_bottom_percent": {"Cl 3p": 18, "Ag 4d": 9, "the rest": 73}, "shares_of_the_highest_filled_state_percent": {"Cl 3p": 49, "Ag 4d": 45, "the rest": 6}, "shares_of_the_lowest_empty_state_percent": {"Cl 3p": 16, "Ag 4d": 10, "the rest": 74}}, "ground_state": {"method": "r²SCAN+rVV10", "program": "our DFT code", "energy_above_hull_meV_per_atom": 65, "magnetic_order": "none"}, "notes_on_the_results": {"notes": ["The highest energy at which Cs 5p holds most of the states is −7.01 eV, and the next band begins 1.95 eV above that.", "The rest of the states lies in shells that aren't named, such as most elements' outer s, or in no orbital, as between the atoms. At the conduction-band bottom it is so large that the named shells are a poor description. Most metals' empty p shells aren't projected on, so their neighbours' counts and shares take in part of that weight."]}, "run_times": {"this_property": ["Our DFT code, r²SCAN+rVV10 single point with density of states (8 atoms, 5×5×5 k-mesh, 11×11×11 k-mesh for the density of states): 36 s on 16 vCPUs (Intel Xeon)."]}}